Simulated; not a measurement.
{"formula": "ScFe2RuC", "space_group": "P4/mmm", "property": "relaxed structure and formation energy", "method": {"name": "r²SCAN", "program": "dft", "known_error": "On magnetic metals in our tests, it missed measured formation enthalpies by 0.08 eV per atom and volumes by 2% on average. Its competing phases and elements may have used any of our builds. Put on one zero, their energies agreed within 0.13 meV per atom in nine of ten, but about one magnetic run in fifty ended in another state."}, "notes": ["A learned potential took the relaxation's first steps, and DFT finished it. No distortion of lower symmetry was looked for, except any that an order of spins or orbitals brings, so the crystal may be unstable against one.", "The hull is built from a list of measured and predicted phases of these elements, in the same method. Most of those were relaxed by a learned potential and then loosely by DFT, which in a few left the potential's cell as it was.", "In our tests the cohesive energies of 22 transition metals missed by 0.4 eV per atom on average, and a compound carries its elements' errors in proportion.", "The states at the Fermi level are averaged over about 0.1 eV.", "Our list of phases has no other structure of this formula, so none was compared.", "r²SCAN puts the magnetic metals Cr, Fe and Co too low in energy beside many of their compounds, so one that has been made can seem unstable, most of all where that element is among its competing phases. In our tests, the formation energies of CoSb, Co₂P, Zr₂Co, HfCo₂, FeGe, FeSi and Cr₃Si lay about 0.1 to 0.2 eV per atom above measured ones, but those of Pt's alloys with Cr or Fe (CrPt₃, FePt, FePt₃ and Fe₃Pt) lay about as far below.", "r²SCAN can give a metal moments that are too large, or that the real one lacks, and can choose the wrong order."], "values": {"formation_energy_eV_per_atom": -0.152, "energy_above_hull_meV_per_atom": 145, "cohesive_energy_eV_per_atom": 5.61, "band_gap_eV": 0.0, "states_at_fermi_level_per_eV_per_atom": 0.34, "unenhanced_sommerfeld_coefficient_mJ_per_K2_per_mol_of_atoms": 0.81, "density_g_per_cm3": 7.21, "volume_Å3_per_atom": 12.43, "magnetic_order": "antiferromagnetic", "kind_of_order_is_decided_in_this_method": true, "net_moment_μB_per_formula_unit": 0.0, "dimensions_of_bonding": 3, "is_polar": false, "nearest_neighbours_Å": {"Fe–C": 1.96, "Ru–C": 2.03, "Sc–Ru": 2.77}, "neighbours": {"Sc": "4 Ru at 2.77 Å and 8 Fe at 2.82 Å [cuboctahedron]", "Fe": "2 C at 1.96 Å (180° apart), 4 Fe at 2.77 Å, 4 Sc at 2.82 Å and 4 Ru at 2.82 Å", "Ru": "2 C at 2.03 Å (180° apart), 4 Sc at 2.77 Å and 8 Fe at 2.82 Å", "C": "4 Fe at 1.96 Å and 2 Ru at 2.03 Å [CFe₄Ru₂ octahedron]"}, "shortest_distances_of_other_pairs_Å": {"Sc–Sc": 3.91, "Ru–Ru": 3.91}, "lowest_mixture_of_other_formulas": [{"formula": "Fe", "share_of_atoms": 0.4}, {"formula": "Sc3RuC4", "space_group": "C2/m", "share_of_atoms": 0.356, "formation_energy_eV_per_atom": -0.589, "structure_is_from": "the Materials Project"}, {"formula": "ScRu2", "space_group": "P6_3/mmc", "share_of_atoms": 0.133, "formation_energy_eV_per_atom": -0.404, "structure_is_from": "the Materials Project"}, {"formula": "ScRu3C", "space_group": "Pm-3m", "share_of_atoms": 0.111, "formation_energy_eV_per_atom": -0.305, "structure_is_from": "the Materials Project"}], "energy_above_that_mixture_meV_per_atom": 145}, "structure": {"cell": {"a": 3.914, "c": 4.056}, "sites": [["Sc", "1a", 0, 0, 0], ["Fe", "2e", 0, 0.5, 0.5], ["Ru", "1c", 0.5, 0.5, 0], ["C", "1d", 0.5, 0.5, 0.5]], "relaxed_in": "r²SCAN", "before_relaxation": {"source": "a calculated one from the Alexandria database", "space_group": "P4/mmm", "cell": {"a": 3.86, "c": 4.129}, "sites": [["Sc", "1a", 0, 0, 0], ["Fe", "2e", 0, 0.5, 0.5], ["Ru", "1c", 0.5, 0.5, 0], ["C", "1d", 0.5, 0.5, 0.5]]}}, "notes_on_the_results": {"notes": ["The formation energy is relative to hcp Sc (ferromagnetic in r²SCAN, unlike the real metal; the moments lower that metal by about 40 meV per Sc atom), ferromagnetic bcc Fe, hcp Ru and graphite."]}, "run_times": {"relaxation_and_ground_state": ["The learned potential PET-OMat, first guess at the structure, which DFT may not use (5 atoms): 11 s on 4 vCPUs (AMD EPYC).", "r²SCAN single point, 14 runs: from 5 s (5 atoms, 686 k-points, light settings) to 35 s (10 atoms, 726 k-points, spin-polarised) on 4 vCPUs (AMD EPYC), summing to 3.1 min.", "r²SCAN single point (20 atoms, 192 k-points, spin-polarised, light settings): 13 s on 16 vCPUs (AMD EPYC).", "r²SCAN relaxation (5 atoms, 588 k-points, spin-polarised, 6 steps): 17 s on 4 vCPUs (AMD EPYC).", "r²SCAN relaxation, 2 runs (spin-polarised): 11 s (5 atoms, 588 k-points, 5 steps) and 13 s (10 atoms, 294 k-points, 6 steps) on 16 vCPUs.", "r²SCAN single point, 5 runs (spin-polarised, light settings): from 17 s (5 atoms, 588 k-points) to 24 s (10 atoms, 300 k-points) on 4 vCPUs (AMD EPYC), summing to 1.7 min.", "r²SCAN single point (20 atoms, 180 k-points, spin-polarised, light settings): 19 s on 16 vCPUs (AMD EPYC).", "r²SCAN single point with band energies (10 atoms, 726 k-points, bands at 178 k-points, spin-polarised): 20 s on 16 vCPUs (AMD EPYC).", "Together these used 41 vCPU-minutes."]}}